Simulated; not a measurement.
{"material": "amorphous Ge₄₀Te₃₈Se₂₂", "family": "selector and phase-change alloys", "design": {"base": "Ge", "second": "Se", "second_percent": 22, "third": "Te", "third_percent": 38, "fourth": null, "fourth_percent": 0}, "nominal_atomic_percent": {"Ge": 40.0, "Se": 22.0, "Te": 38.0}, "method": "One cell of this glass, which learned potentials quenched from the melt and DFT then relaxed. One cell's values scatter about the glass's. The melts were cooled under a load, which was chosen to bring six trial glasses near their measured densities. So fast a quench leaves more disorder than a real glass has, and the composition may really crystallise or unmix. VASP then calculated the cells in r²SCAN+rVV10 at one k-point, without spin. A cell counts as relaxed if no force is over 0.15 eV/Å. A learned potential proposes how the ions follow a strain or a field, and directions in which it slides are pinned. That can leave one cell's modulus a fifth too high. The moduli are Voigt's averages, an upper bound. Neighbours are counted within 0.4 Å of the sum of their covalent radii but not across four-membered rings, and their means are over the atoms. The mean bond length averages each kind of bond's median. The formation energy is from the elements' crystals and molecules, whose runs had their own cutoff and k-meshes, with no correction. The electrons' responses are plain r²SCAN's. The spectrum is of independent electrons on a finer mesh, with the empty bands raised by HSE06's shift. Tauc's line is fitted where α is 100,000 to 400,000 per cm. The index is at 1550 nm, from that spectrum alone. The index leaves out the defects' absorption, below the Tauc gap or under 0.25 eV in r²SCAN. A nearly gapless cell's index can be a fifth from the others'.", "check_against_measurements": {"summary": "Against measurements on chalcogenide films and glasses, this method's mean error, and its root-mean-square error in a change, were: density 3% low and 4% (32 cases, and 1 with no value); Young's modulus 14% low and 20% (32 cases); index 7% high and 11% (18 cases); dielectric constant κ 4% high and 24% (8 cases, and 2 with no value); Tauc gap 22% low and 29% (27 cases). Over amorphous materials of all sorts, they were 1% high and 2% for 50 bond lengths, and 1% high and 13% for 53 coordination numbers. Between like materials the Tauc gap did no better than predicting no change. There were too few cases to judge dielectric constant κ. No formation energy or thermal conductivity was compared.", "properties": {"density": {"bar": "met", "least_change_taken_as_resolved": "10%"}, "Young's modulus": {"bar": "missed, with an error in a change of 20%, against a bar of 13% and 44% for predicting no change", "least_change_taken_as_resolved": "22%"}, "refractive index": {"bar": "missed, with an error in a change of 11%, against a bar of 3.5% and 22% for predicting no change", "least_change_taken_as_resolved": "13%"}, "mean bond length": {"bar": "missed, with an error in a change of 2.7% among films, against a bar of 2% and 22% for predicting no change", "least_change_taken_as_resolved": "4%"}, "mean coordination number": {"bar": "missed, with an error in a change of 13% (15% among films), against a bar of 10% and 69% for predicting no change", "least_change_taken_as_resolved": "17%"}}, "failed": {"Tauc gap, between like materials": "an error in a change of 29%, against a bar of 9% and 24% for predicting no change"}}, "atoms_in_the_cell": {"Ge": 40, "Se": 22, "Te": 38}, "density_g_per_cm3": 5.026, "youngs_modulus_gpa": 23.469, "mean_coordination": 2.8, "mean_bond_length_angstrom": 2.563, "formation_energy_ev_per_atom": -0.023, "static_dielectric_constant": 17.855, "refractive_index": 3.758, "tauc_gap_ev": 0.714, "bulk_modulus_gpa": 16.593, "shear_modulus_gpa": 9.281, "electronic_dielectric_constant": 11.551, "hse06_gap_between_levels_at_gamma_ev": 0.899, "failures": [], "structure_from_the_learned_potential": {"cubic_cell_side_angstrom": 14.466, "positions_angstrom": {"Ge": [[8.589, 2.35, 1.827], [3.007, 6.729, 10.135], [8.907, 4.402, 10.913], [0.541, 6.743, 4.717], [9.672, 2.726, 4.036], [6.304, 12.458, 3.935], [12.084, 4.219, 1.526], [14.279, 12.799, 1.976], [5.616, 4.829, 9.163], [2.553, 2.603, 3.776], [2.338, 8.729, 11.442], [4.068, 2.737, 1.671], [6.393, 0.495, 4.241], [8.674, 6.015, 3.013], [6.839, 7.592, 11.597], [10.272, 14.017, 3.16], [13.717, 7.944, 1.317], [13.468, 5.265, 12.919], [10.286, 2.544, 8.087], [1.183, 6.47, 1.439], [5.646, 11.276, 6.12], [13.295, 8.132, 11.662], [6.32, 1.5, 10.327], [8.928, 10.111, 5.647], [10.433, 8.924, 8.813], [10.777, 11.807, 10.924], [9.763, 0.981, 11.841], [8.078, 9.701, 3.349], [11.755, 13.005, 14.238], [8.246, 12.29, 8.175], [13.869, 1.866, 8.016], [4.488, 5.823, 3.637], [5.835, 9.409, 0.523], [13.698, 14.205, 5.32], [8.861, 9.112, 10.893], [2.112, 12.251, 6.453], [4.612, 14.309, 13.618], [2.92, 13.53, 4.434], [4.224, 11.021, 12.961], [13.925, 5.966, 8.49]], "Se": [[7.311, 7.878, 13.994], [14.364, 11.824, 5.965], [11.798, 13.81, 11.685], [6.307, 1.388, 1.933], [4.969, 2.595, 8.691], [5.047, 14.19, 11.128], [13.068, 3.108, 14.096], [6.14, 11.646, 14.236], [4.165, 1.03, 5.124], [9.197, 6.34, 12.157], [1.013, 0.026, 3.236], [12.095, 6.642, 0.195], [10.238, 4.998, 4.5], [13.896, 14.065, 0.019], [3.466, 4.38, 5.171], [4.206, 12.542, 2.685], [2.711, 12.793, 13.015], [3.6, 9.063, 14.276], [9.321, 12.42, 5.731], [5.834, 9.032, 2.879], [8.053, 11.874, 2.375], [0.976, 1.168, 6.422]], "Te": [[9.608, 0.274, 0.52], [6.789, 6.189, 4.833], [4.314, 6.628, 7.858], [7.207, 2.953, 12.316], [2.785, 13.137, 8.839], [3.397, 10.011, 6.103], [8.124, 5.152, 8.551], [14.23, 9.974, 14.235], [1.55, 10.925, 1.628], [11.976, 1.736, 3.521], [11.077, 9.697, 12.474], [2.665, 7.794, 3.255], [11.791, 6.797, 9.821], [8.192, 11.757, 11.094], [11.186, 3.095, 10.714], [1.615, 5.69, 13.533], [5.797, 13.397, 7.569], [0.338, 9.582, 9.806], [11.647, 11.207, 8.58], [12.956, 4.136, 6.941], [10.617, 8.251, 6.284], [4.64, 9.948, 10.635], [9.804, 8.227, 2.196], [8.623, 0.597, 9.304], [7.136, 9.596, 7.458], [0.365, 1.552, 10.424], [0.53, 7.985, 7.286], [11.819, 0.311, 7.702], [8.058, 1.759, 5.825], [8.717, 4.655, 0.729], [13.261, 8.512, 3.774], [0.177, 4.618, 2.972], [1.145, 4.827, 10.069], [0.25, 13.3, 9.941], [3.139, 2.084, 13.829], [11.981, 11.983, 2.893], [4.739, 5.356, 11.592], [4.848, 5.15, 1.181]]}}, "structure_relaxed_by_dft": {"cubic_cell_side_angstrom": 14.637, "positions_angstrom": {"Ge": [[8.688, 2.345, 1.885], [3.053, 6.85, 10.203], [9.091, 4.448, 11.079], [0.544, 6.643, 4.718], [9.792, 2.756, 4.071], [6.577, 12.564, 4.196], [12.19, 4.422, 1.59], [14.48, 12.968, 2.029], [5.712, 4.947, 9.268], [2.697, 2.564, 3.852], [2.414, 8.9, 11.468], [4.259, 2.632, 1.816], [6.523, 0.45, 4.434], [8.678, 6.049, 3.125], [7.266, 7.443, 11.903], [10.435, 14.216, 3.229], [13.936, 8.043, 1.332], [13.476, 5.324, 13.086], [10.392, 2.568, 8.162], [1.185, 6.49, 1.356], [5.652, 11.403, 6.281], [13.527, 8.206, 11.679], [6.436, 1.587, 10.405], [8.775, 10.105, 5.707], [10.521, 9.086, 8.839], [10.854, 11.955, 11.065], [9.883, 1.043, 11.987], [8.012, 9.734, 3.361], [11.88, 13.249, 14.415], [8.322, 12.411, 8.27], [14.005, 1.926, 8.01], [4.476, 5.865, 3.7], [5.876, 9.453, 0.425], [13.977, 14.466, 5.281], [8.995, 9.244, 11.034], [2.132, 12.458, 6.544], [4.826, 14.416, 13.735], [3.029, 13.646, 4.504], [4.299, 11.147, 13.041], [14.044, 6.068, 8.512]], "Se": [[7.483, 7.917, 14.311], [14.551, 12.075, 6.018], [11.895, 13.974, 11.858], [6.483, 1.218, 2.09], [5.225, 2.695, 8.654], [5.07, 14.519, 11.205], [13.05, 3.221, 14.312], [6.205, 11.715, 14.385], [4.263, 1.013, 5.23], [9.51, 6.294, 12.45], [1.122, 0.018, 3.274], [12.234, 6.84, 0.18], [10.256, 5.031, 4.598], [14.032, 14.263, 0.088], [3.459, 4.413, 5.244], [4.41, 12.61, 2.888], [2.865, 12.995, 13.092], [3.64, 9.112, 14.292], [9.164, 12.44, 5.755], [5.797, 9.084, 2.79], [8.129, 11.918, 2.428], [1.017, 1.299, 6.466]], "Te": [[9.703, 0.224, 0.585], [6.764, 6.301, 4.922], [4.408, 6.749, 7.944], [7.245, 3.097, 12.397], [2.732, 13.299, 8.956], [3.401, 10.169, 6.21], [8.261, 5.359, 8.782], [14.384, 10.11, 14.459], [1.583, 11.115, 1.588], [12.114, 1.771, 3.553], [11.276, 9.793, 12.535], [2.631, 7.778, 3.267], [11.929, 6.968, 9.848], [8.263, 11.815, 11.312], [11.35, 3.093, 10.792], [1.531, 5.878, 13.545], [5.858, 13.544, 7.694], [0.39, 9.671, 9.785], [11.72, 11.397, 8.673], [12.988, 4.194, 7.023], [10.668, 8.441, 6.267], [4.707, 10.133, 10.685], [9.922, 8.261, 2.459], [8.728, 0.588, 9.439], [7.124, 9.728, 7.691], [0.27, 1.614, 10.447], [0.427, 8.095, 7.256], [11.934, 0.382, 7.675], [8.133, 1.932, 5.893], [8.666, 4.699, 0.823], [13.52, 8.539, 3.831], [0.234, 4.58, 2.872], [1.146, 4.989, 10.093], [0.198, 13.532, 9.993], [3.354, 2.018, 14.118], [12.221, 12.211, 3.088], [4.677, 5.343, 11.655], [4.833, 5.084, 1.283]]}}, "run_times": ["melt and quench on a learned NEP in LAMMPS, and an anneal on PET-MAD-S 1.6, 6 runs (100 atoms): 749 to 1,441 s each on 4 vCPUs (AMD EPYC, Intel Xeon).", "r²SCAN+rVV10 relaxation in VASP, 6 runs (100 atoms): 537 to 2,071 s each on 16 vCPUs (AMD EPYC, Intel Xeon).", "r²SCAN response to a field in VASP, 4 runs (100 atoms): 2,436 to 3,221 s each on 16 vCPUs (AMD EPYC).", "r²SCAN+rVV10 force constants in VASP, 4 runs (100 atoms): 408 to 771 s each on 16 vCPUs (AMD EPYC, Intel Xeon).", "r²SCAN+rVV10 elastic constants in VASP, 6 runs (100 atoms): 865 to 1,245 s each on 16 vCPUs (AMD EPYC, Intel Xeon).", "HSE06 levels in VASP, 4 runs (100 atoms): 241 to 401 s each on 16 vCPUs (AMD EPYC).", "r²SCAN optical spectrum in VASP, 4 runs (100 atoms): 371 to 661 s each on 16 vCPUs (AMD EPYC, Intel Xeon)."]}